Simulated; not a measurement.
{"formula": "ZrNb5C5", "space_group": "C2/m", "property": "surface energy and work function", "of": {"face": "(1 0 1)", "termination": "ZrNb5C5, with ZrNb5C5 at 2.24 Å beneath it as cut"}, "method": {"name": "r²SCAN on a slab", "program": "dft", "known_error": "In our r²SCAN tests, work functions were 0.2 eV too low on average and up to 0.7 (37 faces of 16 crystals), and five elements' mean surface energies within 21% of measurement; compounds' are untested."}, "notes": ["The surface stress is rough: in our test on one face of a metal, it went from 0.8 to 1.9 N/m with the mesh and the thickness.", "The cut breaks 26.2 Nb–Nb (3.10 to 3.29 Å), 13.1 Nb–C (2.17 to 2.27 Å), 13.1 Zr–Nb (3.13 to 3.21 Å) and 3.3 Zr–C (2.28 Å) bonds per nm², for the two new faces together.", "The slab is bare and stoichiometric. A learned potential (PET-OMat) chose its cut and starting positions, from which r²SCAN relaxed it. A reconstruction may have been missed, and no other thickness was tried."], "structure": {"cell": {"a": 10.04, "b": 4.536, "c": 6.342, "beta": 108.6}, "sites": [["Zr", "2a", 0, 0, 0], ["Nb", "2c", 0, 0, 0.5], ["Nb", "4i", 0.3256, 0, 0.6682], ["Nb", "4i", 0.3288, 0, 0.1599], ["C", "2b", 0, 0.5, 0], ["C", "4i", 0.1682, 0, 0.34], ["C", "4i", 0.1708, 0, 0.8312]], "relaxed_in": "r²SCAN", "starting_structure": "a calculated one from the Alexandria database", "slab": {"atoms": 55, "thickness_A": 11.2, "surface_cell": {"a": 4.54, "b": 13.48, "gamma": 90.0}}}, "values": {"surface_energy_J_per_m2": 1.89, "work_function_eV": 3.69, "tensile_surface_stress_averaged_over_directions_N_per_m": 3.5, "outer_atoms_move_out_from_slab_middle_A": {"Nb": {"least": -0.26, "greatest": -0.08}, "C": {"least": -0.02, "greatest": 0.12}, "Zr": -0.02}}, "ground_state": {"method": "r²SCAN", "program": "dft", "energy_above_hull_meV_per_atom": 49, "magnetic_order": "none"}, "run_times": {"this_property": ["The learned potential PET-OMat, first guess at the structure, which DFT may not use (11 atoms): 10 s on 4 vCPUs (Intel Xeon).", "The learned potential PET-OMat, screening and relaxations of candidate slabs, 3 runs (at most 112 atoms): from 42 s (1 face) to 4.9 min (15 faces) on 16 vCPUs (AMD EPYC), summing to 6.5 min.", "r²SCAN relaxation in a fixed cell, 2 runs (55 atoms, 24 k-points, cell with vacuum, 6 steps): 36 to 56 s each on 16 vCPUs.", "r²SCAN single point, 4 runs: from 76 s (11 atoms, 1,740 k-points) to 12 min (55 atoms, 54 k-points, cell with vacuum) on 4 vCPUs, summing to 21 min.", "r²SCAN relaxation in a fixed cell (22 atoms, 64 k-points, cell with vacuum, 5 steps): 22 s on 16 vCPUs (AMD EPYC).", "r²SCAN single point, 2 runs: 28 s (22 atoms, 144 k-points, cell with vacuum) and 35 s (11 atoms, 1,584 k-points) on 16 vCPUs.", "Together these used 4.0 vCPU-hours.", "These runs were for 3 cuts of its faces together."]}}